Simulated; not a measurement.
{"material": "amorphous Al₀.₈Sn₀.₂O₁.₃₇N₀.₁₅ on GaN", "family": "amorphous insulators on GaN and silicon carbide", "design": {"channel": "GaN", "host": "Al", "guest": "Sn", "share": 0.2, "nitrogen": 0.1}, "what": "one periodic stack of amorphous Al₀.₈Sn₀.₂O₁.₃₇N₀.₁₅ and GaN(0001), with two interfaces", "formula": "Al40Ga120Sn10H18N128O77", "method": "Quenched from the melt with the learned potential PET-MAD, and partly relaxed in r²SCAN with the channel's inner planes held. The barriers use this stack's line-up, HSE06 edges for the channel, and dielectric-dependent PBE0 edges for the vibrating glass. The channel is two mirrored halves, whose backs are capped with hydrogen and face each other across a gap.", "check_against_measurements": {"summary": "Barriers for holes were compared with 18 photoemission values from three groups, mostly of simple oxides on GaN. A change of insulator within one group's values was 0.63 eV off, against 1.03 eV for predicting no change, but among the metal oxides alone it was hardly better than predicting no change. Barriers for electrons failed the same check (1.6 eV off, no better than no change), and oxynitrides, the interface's own dipole and the other properties are unchecked.", "properties": {"barrier for holes": {"bar": "missed, with an error in a change of 0.63 eV, where 0.5 was allowed and predicting no change gives 1.03", "least_change_taken_as_resolved": "0.65 eV"}}, "failed": {"barrier for electrons": "an error in a change of 1.63 eV, against a bar of 0.50 and 1.60 for predicting no change"}}, "known_limit": "Against 12 measured cases on GaN and SiC, ten of this method's conduction edges were within about 0.8 eV, as often high as low. MgO's was about 3 eV too low, and that of an oxide of Al and Ti 1.5 eV too high. So a change in the barrier for electrons between insulators was no better than predicting none.", "caveats": ["By our own rule, a cell is partly crystallised if its cations' strongest Bragg peak is over half a perfect crystal's. Glassy ones have 0.15 to 0.4 of it, and some lie between.", "The hybrid's gaps of these glasses can miss those of real films by about 2 eV either way. Silica's is 9.9 eV against a measured 8.9 (Afanas'ev and Stesmans, 2000), and MgO's barriers on GaN are 2.3 eV for holes and 0.1 for electrons, against a measured 1.2 and 2.8 (Supardan and colleagues, 2019)."], "against_photoemission": "This very pair wasn't compared. In the check's Al₂O₃ on GaN, the insulator's conduction edge over the channel's valence edge is 0.13 eV above the median of 3 series of measurements (whose values span 0.8 eV), and the barrier for holes is within 0.1 eV of the median of 2 series of measurements (whose values span 0.8 eV). Nitrogen moves the valence edge, and this design may miss by another amount.", "quench_ps": 13.8, "partly_crystallised": false, "strongest_bragg_peak_of_the_cations": 0.284, "barriers_ev": {"electrons": 0.875, "holes": 0.826}, "r2scan_gap_at_one_k_point_ev": 1.492, "largest_force_left_ev_angstrom": 0.047, "structure_from_learned_potential": {"lattice_angstrom": [[9.567, 5.524, 0.0], [-9.567, 5.524, 0.0], [0.0, 0.0, 45.783]], "sites_fractional": [["Ga", 0.9982, 0.5034, 0.6126], ["Ga", 0.1656, 0.8355, 0.6134], ["Ga", 0.0022, 0.0054, 0.6118], ["Ga", 0.1724, 0.3384, 0.6124], ["Ga", 0.3281, 0.6652, 0.6165], ["Ga", 0.3335, 0.1677, 0.6133], ["Ga", 0.5054, 0.5051, 0.6107], ["Ga", 0.6666, 0.8381, 0.6131], ["Ga", 0.5041, 0.0105, 0.6157], ["Ga", 0.6687, 0.3384, 0.6119], ["Ga", 0.8365, 0.672, 0.6104], ["Ga", 0.8369, 0.172, 0.611], ["N", 0.167, 0.6681, 0.5996], ["N", 0.3343, 0.0027, 0.5997], ["N", 0.1696, 0.171, 0.5985], ["N", 0.3384, 0.5082, 0.599], ["N", 0.4954, 0.8356, 0.6018], ["N", 0.4993, 0.3327, 0.5985], ["N", 0.6689, 0.674, 0.5982], ["N", 0.8339, 0.0035, 0.5985], ["N", 0.67, 0.1715, 0.5986], ["N", 0.8345, 0.5032, 0.597], ["N", 0.0026, 0.8401, 0.598], ["N", 0.0053, 0.3391, 0.5991], ["Ga", 0.1672, 0.6669, 0.5568], ["Ga", 0.3337, 0.0004, 0.5568], ["Ga", 0.1674, 0.1673, 0.556], ["Ga", 0.3339, 0.502, 0.5563], ["Ga", 0.4983, 0.8334, 0.5576], ["Ga", 0.4997, 0.3324, 0.5559], ["Ga", 0.6671, 0.668, 0.5557], ["Ga", 0.8335, 0.0001, 0.5559], ["Ga", 0.6664, 0.1668, 0.5561], ["Ga", 0.8336, 0.5, 0.5554], ["Ga", 0.0009, 0.8344, 0.5558], ["Ga", 0.001, 0.3345, 0.5561], ["N", 0.0, 0.5, 0.5421], ["N", 0.1667, 0.8333, 0.5421], ["N", 0.0, 0.0, 0.5421], ["N", 0.1667, 0.3333, 0.5421], ["N", 0.3333, 0.6667, 0.5421], ["N", 0.3333, 0.1667, 0.5421], ["N", 0.5, 0.5, 0.5421], ["N", 0.6667, 0.8333, 0.5421], ["N", 0.5, 0.0, 0.5421], ["N", 0.6667, 0.3333, 0.5421], ["N", 0.8333, 0.6667, 0.5421], ["N", 0.8333, 0.1667, 0.5421], ["Ga", 0.0, 0.5, 0.4994], ["Ga", 0.1667, 0.8333, 0.4994], ["Ga", 0.0, 0.0, 0.4994], ["Ga", 0.1667, 0.3333, 0.4994], ["Ga", 0.3333, 0.6667, 0.4994], ["Ga", 0.3333, 0.1667, 0.4994], ["Ga", 0.5, 0.5, 0.4994], ["Ga", 0.6667, 0.8333, 0.4994], ["Ga", 0.5, 0.0, 0.4994], ["Ga", 0.6667, 0.3333, 0.4994], ["Ga", 0.8333, 0.6667, 0.4994], ["Ga", 0.8333, 0.1667, 0.4994], ["N", 0.1667, 0.6667, 0.4854], ["N", 0.3333, 1.0, 0.4854], ["N", 0.1667, 0.1667, 0.4854], ["N", 0.3333, 0.5, 0.4854], ["N", 0.5, 0.8333, 0.4854], ["N", 0.5, 0.3333, 0.4854], ["N", 0.6667, 0.6667, 0.4854], ["N", 0.8333, 1.0, 0.4854], ["N", 0.6667, 0.1667, 0.4854], ["N", 0.8333, 0.5, 0.4854], ["N", 0.0, 0.8333, 0.4854], ["N", 1.0, 0.3333, 0.4854], ["Ga", 0.1667, 0.6667, 0.4427], ["Ga", 0.3333, 1.0, 0.4427], ["Ga", 0.1667, 0.1667, 0.4427], ["Ga", 0.3333, 0.5, 0.4427], ["Ga", 0.5, 0.8333, 0.4427], ["Ga", 0.5, 0.3333, 0.4427], ["Ga", 0.6667, 0.6667, 0.4427], ["Ga", 0.8333, 1.0, 0.4427], ["Ga", 0.6667, 0.1667, 0.4427], ["Ga", 0.8333, 0.5, 0.4427], ["Ga", 0.0, 0.8333, 0.4427], ["Ga", 1.0, 0.3333, 0.4427], ["N", 0.0, 0.5, 0.4287], ["N", 0.1667, 0.8333, 0.4287], ["N", 0.0, 0.0, 0.4287], ["N", 0.1667, 0.3333, 0.4287], ["N", 0.3333, 0.6667, 0.4287], ["N", 0.3333, 0.1667, 0.4287], ["N", 0.5, 0.5, 0.4287], ["N", 0.6667, 0.8333, 0.4287], ["N", 0.5, 0.0, 0.4287], ["N", 0.6667, 0.3333, 0.4287], ["N", 0.8333, 0.6667, 0.4287], ["N", 0.8333, 0.1667, 0.4287], ["Ga", 0.0, 0.5, 0.3859], ["Ga", 0.1667, 0.8333, 0.3859], ["Ga", 0.0, 0.0, 0.3859], ["Ga", 0.1667, 0.3333, 0.3859], ["Ga", 0.3333, 0.6667, 0.3859], ["Ga", 0.3333, 0.1667, 0.3859], ["Ga", 0.5, 0.5, 0.3859], ["Ga", 0.6667, 0.8333, 0.3859], ["Ga", 0.5, 0.0, 0.3859], ["Ga", 0.6667, 0.3333, 0.3859], ["Ga", 0.8333, 0.6667, 0.3859], ["Ga", 0.8333, 0.1667, 0.3859], ["N", 0.1667, 0.6667, 0.3719], ["N", 0.3333, 1.0, 0.3719], ["N", 0.1667, 0.1667, 0.3719], ["N", 0.3333, 0.5, 0.3719], ["N", 0.5, 0.8333, 0.3719], ["N", 0.5, 0.3333, 0.3719], ["N", 0.6667, 0.6667, 0.3719], ["N", 0.8333, 1.0, 0.3719], ["N", 0.6667, 0.1667, 0.3719], ["N", 0.8333, 0.5, 0.3719], ["N", 0.0, 0.8333, 0.3719], ["N", 1.0, 0.3333, 0.3719], ["H", 0.3333, 1.0, 0.3497], ["H", 0.1667, 0.1667, 0.3497], ["H", 0.3333, 0.5, 0.3497], ["H", 0.5, 0.8333, 0.3497], ["H", 0.6667, 0.6667, 0.3497], ["H", 0.6667, 0.1667, 0.3497], ["H", 0.8333, 0.5, 0.3497], ["H", 0.0, 0.8333, 0.3497], ["H", 1.0, 0.3333, 0.3497], ["Ga", 0.9993, 0.4936, 0.9995], ["Ga", 0.1632, 0.8302, 0.0012], ["Ga", 0.0027, 0.9965, 0.9995], ["Ga", 0.1616, 0.3298, 0.0003], ["Ga", 0.3301, 0.6666, 0.999], ["Ga", 0.3337, 0.1627, 0.0008], ["Ga", 0.4937, 0.4945, 0.0013], ["Ga", 0.665, 0.8275, 0.0026], ["Ga", 0.4993, 0.9946, 0.9972], ["Ga", 0.6624, 0.3287, 0.0001], ["Ga", 0.8343, 0.6647, 0.0006], ["Ga", 0.8307, 0.1626, 0.0013], ["N", 0.1634, 0.6622, 0.0143], ["N", 0.3332, 0.9955, 0.0135], ["N", 0.167, 0.1663, 0.0138], ["N", 0.3287, 0.4985, 0.0139], ["N", 0.4973, 0.8288, 0.0144], ["N", 0.4979, 0.3308, 0.0146], ["N", 0.6643, 0.6586, 0.0145], ["N", 0.8345, 0.9962, 0.0135], ["N", 0.6629, 0.1625, 0.014], ["N", 0.8326, 0.4956, 0.0128], ["N", 0.9979, 0.8303, 0.0152], ["N", 0.9974, 0.3292, 0.0149], ["Ga", 0.1665, 0.6659, 0.0566], ["Ga", 0.3341, 0.9993, 0.0563], ["Ga", 0.1668, 0.1668, 0.0565], ["Ga", 0.3326, 0.5003, 0.0566], ["Ga", 0.4989, 0.8331, 0.0566], ["Ga", 0.4999, 0.333, 0.057], ["Ga", 0.6665, 0.6653, 0.0571], ["Ga", 0.8342, 0.9999, 0.0566], ["Ga", 0.6655, 0.1656, 0.0564], ["Ga", 0.8336, 0.4993, 0.0562], ["Ga", 0.9999, 0.8332, 0.0572], ["Ga", 0.0, 0.3333, 0.057], ["N", 0.0, 0.5, 0.0707], ["N", 0.1667, 0.8333, 0.0707], ["N", 0.0, 0.0, 0.0707], ["N", 0.1667, 0.3333, 0.0707], ["N", 0.3333, 0.6667, 0.0707], ["N", 0.3333, 0.1667, 0.0707], ["N", 0.5, 0.5, 0.0707], ["N", 0.6667, 0.8333, 0.0707], ["N", 0.5, 0.0, 0.0707], ["N", 0.6667, 0.3333, 0.0707], ["N", 0.8333, 0.6667, 0.0707], ["N", 0.8333, 0.1667, 0.0707], ["Ga", 0.0, 0.5, 0.1135], ["Ga", 0.1667, 0.8333, 0.1135], ["Ga", 0.0, 0.0, 0.1135], ["Ga", 0.1667, 0.3333, 0.1135], ["Ga", 0.3333, 0.6667, 0.1135], ["Ga", 0.3333, 0.1667, 0.1135], ["Ga", 0.5, 0.5, 0.1135], ["Ga", 0.6667, 0.8333, 0.1135], ["Ga", 0.5, 0.0, 0.1135], ["Ga", 0.6667, 0.3333, 0.1135], ["Ga", 0.8333, 0.6667, 0.1135], ["Ga", 0.8333, 0.1667, 0.1135], ["N", 0.1667, 0.6667, 0.1274], ["N", 0.3333, 1.0, 0.1274], ["N", 0.1667, 0.1667, 0.1274], ["N", 0.3333, 0.5, 0.1274], ["N", 0.5, 0.8333, 0.1274], ["N", 0.5, 0.3333, 0.1274], ["N", 0.6667, 0.6667, 0.1274], ["N", 0.8333, 1.0, 0.1274], ["N", 0.6667, 0.1667, 0.1274], ["N", 0.8333, 0.5, 0.1274], ["N", 0.0, 0.8333, 0.1274], ["N", 1.0, 0.3333, 0.1274], ["Ga", 0.1667, 0.6667, 0.1702], ["Ga", 0.3333, 1.0, 0.1702], ["Ga", 0.1667, 0.1667, 0.1702], ["Ga", 0.3333, 0.5, 0.1702], ["Ga", 0.5, 0.8333, 0.1702], ["Ga", 0.5, 0.3333, 0.1702], ["Ga", 0.6667, 0.6667, 0.1702], ["Ga", 0.8333, 1.0, 0.1702], ["Ga", 0.6667, 0.1667, 0.1702], ["Ga", 0.8333, 0.5, 0.1702], ["Ga", 0.0, 0.8333, 0.1702], ["Ga", 1.0, 0.3333, 0.1702], ["N", 0.0, 0.5, 0.1842], ["N", 0.1667, 0.8333, 0.1842], ["N", 0.0, 0.0, 0.1842], ["N", 0.1667, 0.3333, 0.1842], ["N", 0.3333, 0.6667, 0.1842], ["N", 0.3333, 0.1667, 0.1842], ["N", 0.5, 0.5, 0.1842], ["N", 0.6667, 0.8333, 0.1842], ["N", 0.5, 0.0, 0.1842], ["N", 0.6667, 0.3333, 0.1842], ["N", 0.8333, 0.6667, 0.1842], ["N", 0.8333, 0.1667, 0.1842], ["Ga", 0.0, 0.5, 0.2269], ["Ga", 0.1667, 0.8333, 0.2269], ["Ga", 0.0, 0.0, 0.2269], ["Ga", 0.1667, 0.3333, 0.2269], ["Ga", 0.3333, 0.6667, 0.2269], ["Ga", 0.3333, 0.1667, 0.2269], ["Ga", 0.5, 0.5, 0.2269], ["Ga", 0.6667, 0.8333, 0.2269], ["Ga", 0.5, 0.0, 0.2269], ["Ga", 0.6667, 0.3333, 0.2269], ["Ga", 0.8333, 0.6667, 0.2269], ["Ga", 0.8333, 0.1667, 0.2269], ["N", 0.1667, 0.6667, 0.2409], ["N", 0.3333, 1.0, 0.2409], ["N", 0.1667, 0.1667, 0.2409], ["N", 0.3333, 0.5, 0.2409], ["N", 0.5, 0.8333, 0.2409], ["N", 0.5, 0.3333, 0.2409], ["N", 0.6667, 0.6667, 0.2409], ["N", 0.8333, 1.0, 0.2409], ["N", 0.6667, 0.1667, 0.2409], ["N", 0.8333, 0.5, 0.2409], ["N", 0.0, 0.8333, 0.2409], ["N", 1.0, 0.3333, 0.2409], ["H", 0.3333, 1.0, 0.2632], ["H", 0.1667, 0.1667, 0.2632], ["H", 0.3333, 0.5, 0.2632], ["H", 0.5, 0.8333, 0.2632], ["H", 0.6667, 0.6667, 0.2632], ["H", 0.6667, 0.1667, 0.2632], ["H", 0.8333, 0.5, 0.2632], ["H", 0.0, 0.8333, 0.2632], ["H", 1.0, 0.3333, 0.2632], ["N", 0.8848, 0.0455, 0.7665], ["O", 0.4769, 0.4982, 0.7576], ["O", 0.8102, 0.6924, 0.83], ["O", 0.8483, 0.5159, 0.8649], ["Al", 0.1863, 0.0995, 0.9379], ["Al", 0.3175, 0.5008, 0.7687], ["Al", 0.5057, 0.8135, 0.9442], ["O", 0.036, 0.4636, 0.811], ["Sn", 0.6901, 0.9367, 0.7839], ["Al", 0.5062, 0.0435, 0.6906], ["Al", 0.3568, 0.8003, 0.769], ["O", 0.56, 0.3994, 0.6973], ["Al", 0.8504, 0.0276, 0.6664], ["Al", 0.3899, 0.4108, 0.8256], ["Al", 0.1226, 0.5807, 0.73], ["N", 0.5194, 0.9777, 0.9569], ["O", 0.7375, 0.7791, 0.7901], ["Al", 0.7386, 0.5076, 0.8323], ["N", 0.2641, 0.6207, 0.7544], ["O", 0.6007, 0.6704, 0.7025], ["Al", 0.8635, 0.1231, 0.8871], ["O", 0.5259, 0.4877, 0.6503], ["O", 0.7746, 0.9615, 0.7018], ["Al", 0.2212, 0.477, 0.6796], ["Al", 0.0135, 0.2288, 0.775], ["Al", 0.9921, 0.3178, 0.8349], ["Sn", 0.6659, 0.1512, 0.9363], ["O", 0.0168, 0.7007, 0.7984], ["O", 0.3173, 0.4997, 0.9078], ["O", 0.6014, 0.8429, 0.8216], ["Sn", 0.1619, 0.9962, 0.6766], ["O", 0.3191, 0.5084, 0.8087], ["O", 0.0164, 0.1756, 0.7155], ["Al", 0.1507, 0.6589, 0.9444], ["O", 0.0263, 0.4904, 0.9586], ["O", 0.5003, 0.2631, 0.7771], ["Sn", 0.159, 0.8337, 0.8265], ["O", 0.8738, 0.7861, 0.9099], ["O", 0.9762, 0.569, 0.7484], ["O", 0.5891, 0.5132, 0.9108], ["Al", 0.9316, 0.2863, 0.7222], ["Al", 0.864, 0.6237, 0.7339], ["O", 0.6146, 0.32, 0.8434], ["O", 0.3085, 0.2289, 0.8193], ["Al", 0.6579, 0.7114, 0.8254], ["Al", 0.9475, 0.5162, 0.7857], ["O", 0.1027, 0.1158, 0.8638], ["Al", 0.9894, 0.9302, 0.8826], ["O", 0.5164, 0.1498, 0.7216], ["O", 0.2936, 0.25, 0.9153], ["O", 0.5685, 0.5075, 0.814], ["O", 0.2372, 0.1236, 0.7224], ["O", 0.8446, 0.1889, 0.9617], ["Al", 0.314, 0.4931, 0.9462], ["O", 0.394, 0.4199, 0.8638], ["O", 0.5316, 0.8647, 0.7585], ["O", 0.1902, 0.316, 0.761], ["O", 0.8423, 0.5783, 0.6968], ["O", 0.6986, 0.3651, 0.652], ["Al", 0.691, 0.5152, 0.6694], ["Al", 0.6086, 0.8191, 0.6892], ["Al", 0.9054, 0.786, 0.7948], ["O", 0.851, 0.183, 0.6525], ["Sn", 0.7034, 0.6949, 0.9339], ["O", 0.9975, 0.888, 0.7016], ["O", 0.315, 0.1761, 0.6556], ["O", 0.4739, 0.8641, 0.6919], ["O", 0.3397, 0.1626, 0.9603], ["O", 0.1172, 0.966, 0.9122], ["O", 0.3137, 0.9604, 0.6977], ["O", 0.8381, 0.6567, 0.6498], ["O", 0.6966, 0.4754, 0.7435], ["O", 0.836, 0.9547, 0.8757], ["Al", 0.1251, 0.1181, 0.8248], ["O", 0.0213, 0.2333, 0.9089], ["N", 0.8408, 0.221, 0.8573], ["Al", 0.653, 0.3272, 0.7188], ["O", 0.3205, 0.7622, 0.8103], ["O", 0.2193, 0.3633, 0.6516], ["N", 0.3248, 0.6648, 0.9559], ["O", 0.9419, 0.3249, 0.7602], ["O", 0.0026, 0.0279, 0.6526], ["Al", 0.3741, 0.352, 0.6687], ["Sn", 0.9139, 0.9548, 0.731], ["Al", 0.1999, 0.2622, 0.7247], ["O", 0.1491, 0.6691, 0.8521], ["Al", 0.8271, 0.3271, 0.6669], ["O", 0.3489, 0.9916, 0.8358], ["O", 0.5598, 0.7434, 0.9128], ["O", 0.0419, 0.8222, 0.863], ["Al", 0.4765, 0.9016, 0.8321], ["N", 0.7813, 0.2808, 0.7044], ["O", 0.9764, 0.4932, 0.6537], ["Al", 0.0174, 0.6593, 0.8765], ["O", 0.4604, 0.4748, 0.9603], ["O", 0.129, 0.6848, 0.7001], ["O", 0.2928, 0.6445, 0.659], ["Sn", 0.4916, 0.3222, 0.9332], ["O", 0.061, 0.6791, 0.9139], ["O", 0.0407, 0.9904, 0.9609], ["Al", 0.5035, 0.5088, 0.7186], ["O", 0.0363, 0.2102, 0.813], ["Al", 0.6375, 0.8664, 0.8807], ["Al", 0.3392, 0.0467, 0.7344], ["Sn", 0.7402, 0.3093, 0.8764], ["O", 0.0855, 0.4352, 0.7059], ["O", 0.8457, 0.6863, 0.9602], ["O", 0.155, 0.3463, 0.959], ["Sn", 0.4815, 0.1671, 0.8137], ["O", 0.7725, 0.4688, 0.7963], ["O", 0.7053, 0.0318, 0.9073], ["O", 0.0609, 0.9488, 0.8099], ["O", 0.6361, 0.311, 0.9599], ["O", 0.9023, 0.7788, 0.7529], ["Al", 0.2105, 0.5772, 0.8277], ["O", 0.3082, 0.9283, 0.7619], ["O", 0.1491, 0.4206, 0.8552], ["Sn", 0.2023, 0.3129, 0.8843], ["O", 0.6908, 0.8749, 0.6528], ["N", 0.1506, 0.8226, 0.6542], ["O", 0.5975, 0.6919, 0.8628], ["Al", 0.2825, 0.7915, 0.6795], ["O", 0.5774, 0.0533, 0.8089], ["O", 0.5722, 0.2285, 0.9057], ["O", 0.8391, 0.3176, 0.9166], ["O", 0.497, 0.8822, 0.8687], ["O", 0.1361, 0.7959, 0.9616], ["O", 0.521, 0.0649, 0.6534], ["Al", 0.9893, 0.6556, 0.6714], ["Al", 0.0135, 0.8118, 0.936], ["Al", 0.9817, 0.3212, 0.9399], ["O", 0.643, 0.7949, 0.9628], ["Al", 0.4839, 0.5675, 0.8881], ["Al", 0.6012, 0.4475, 0.777], ["N", 0.3245, 0.4126, 0.7021]]}, "structure_after_r2scan": {"lattice_angstrom": [[9.567, 5.524, 0.0], [-9.567, 5.524, 0.0], [0.0, 0.0, 45.783]], "sites_fractional": [["Ga", 0.9976, 0.5014, 0.6126], ["Ga", 0.1653, 0.833, 0.6134], ["Ga", 0.0017, 0.0035, 0.6119], ["Ga", 0.1725, 0.3365, 0.6128], ["Ga", 0.3276, 0.6629, 0.6163], ["Ga", 0.333, 0.166, 0.6133], ["Ga", 0.5048, 0.5031, 0.6109], ["Ga", 0.6657, 0.836, 0.6131], ["Ga", 0.5039, 0.0088, 0.6156], ["Ga", 0.6685, 0.3367, 0.6117], ["Ga", 0.8362, 0.6702, 0.6106], ["Ga", 0.8367, 0.17, 0.611], ["N", 0.1667, 0.6659, 0.5995], ["N", 0.334, 0.0013, 0.5997], ["N", 0.1691, 0.1693, 0.5986], ["N", 0.3381, 0.5063, 0.599], ["N", 0.495, 0.834, 0.6017], ["N", 0.4989, 0.331, 0.5985], ["N", 0.6685, 0.6722, 0.5984], ["N", 0.8336, 0.0017, 0.5985], ["N", 0.6701, 0.1701, 0.5985], ["N", 0.8344, 0.5019, 0.5969], ["N", 0.0022, 0.8383, 0.5981], ["N", 0.0055, 0.3374, 0.5991], ["Ga", 0.1671, 0.6666, 0.5567], ["Ga", 0.3337, 0.0003, 0.5569], ["Ga", 0.1674, 0.1672, 0.5561], ["Ga", 0.3339, 0.5018, 0.5564], ["Ga", 0.4982, 0.8332, 0.5577], ["Ga", 0.4996, 0.3322, 0.556], ["Ga", 0.6671, 0.6678, 0.5559], ["Ga", 0.8334, 0.9999, 0.5559], ["Ga", 0.6665, 0.1667, 0.5562], ["Ga", 0.8337, 0.5, 0.5554], ["Ga", 0.0008, 0.8342, 0.5559], ["Ga", 0.0012, 0.3344, 0.5563], ["N", 0.0, 0.5, 0.5421], ["N", 0.1667, 0.8333, 0.5421], ["N", 0.0, 0.0, 0.5421], ["N", 0.1667, 0.3333, 0.5421], ["N", 0.3333, 0.6667, 0.5421], ["N", 0.3333, 0.1667, 0.5421], ["N", 0.5, 0.5, 0.5421], ["N", 0.6667, 0.8333, 0.5421], ["N", 0.5, 0.0, 0.5421], ["N", 0.6667, 0.3333, 0.5421], ["N", 0.8333, 0.6667, 0.5421], ["N", 0.8333, 0.1667, 0.5421], ["Ga", 0.0, 0.5, 0.4994], ["Ga", 0.1667, 0.8333, 0.4994], ["Ga", 0.0, 0.0, 0.4994], ["Ga", 0.1667, 0.3333, 0.4994], ["Ga", 0.3333, 0.6667, 0.4994], ["Ga", 0.3333, 0.1667, 0.4994], ["Ga", 0.5, 0.5, 0.4994], ["Ga", 0.6667, 0.8333, 0.4994], ["Ga", 0.5, 0.0, 0.4994], ["Ga", 0.6667, 0.3333, 0.4994], ["Ga", 0.8333, 0.6667, 0.4994], ["Ga", 0.8333, 0.1667, 0.4994], ["N", 0.1667, 0.6667, 0.4854], ["N", 0.3333, 1.0, 0.4854], ["N", 0.1667, 0.1667, 0.4854], ["N", 0.3333, 0.5, 0.4854], ["N", 0.5, 0.8333, 0.4854], ["N", 0.5, 0.3333, 0.4854], ["N", 0.6667, 0.6667, 0.4854], ["N", 0.8333, 1.0, 0.4854], ["N", 0.6667, 0.1667, 0.4854], ["N", 0.8333, 0.5, 0.4854], ["N", 0.0, 0.8333, 0.4854], ["N", 1.0, 0.3333, 0.4854], ["Ga", 0.1667, 0.6667, 0.4427], ["Ga", 0.3333, 1.0, 0.4427], ["Ga", 0.1667, 0.1667, 0.4427], ["Ga", 0.3333, 0.5, 0.4427], ["Ga", 0.5, 0.8333, 0.4427], ["Ga", 0.5, 0.3333, 0.4427], ["Ga", 0.6667, 0.6667, 0.4427], ["Ga", 0.8333, 1.0, 0.4427], ["Ga", 0.6667, 0.1667, 0.4427], ["Ga", 0.8333, 0.5, 0.4427], ["Ga", 0.0, 0.8333, 0.4427], ["Ga", 1.0, 0.3333, 0.4427], ["N", 0.0, 0.5, 0.4287], ["N", 0.1667, 0.8333, 0.4287], ["N", 0.0, 0.0, 0.4287], ["N", 0.1667, 0.3333, 0.4287], ["N", 0.3333, 0.6667, 0.4287], ["N", 0.3333, 0.1667, 0.4287], ["N", 0.5, 0.5, 0.4287], ["N", 0.6667, 0.8333, 0.4287], ["N", 0.5, 0.0, 0.4287], ["N", 0.6667, 0.3333, 0.4287], ["N", 0.8333, 0.6667, 0.4287], ["N", 0.8333, 0.1667, 0.4287], ["Ga", 0.0, 0.5, 0.3859], ["Ga", 0.1667, 0.8333, 0.3859], ["Ga", 0.0, 0.0, 0.3859], ["Ga", 0.1667, 0.3333, 0.3859], ["Ga", 0.3333, 0.6667, 0.3859], ["Ga", 0.3333, 0.1667, 0.3859], ["Ga", 0.5, 0.5, 0.3859], ["Ga", 0.6667, 0.8333, 0.3859], ["Ga", 0.5, 0.0, 0.3859], ["Ga", 0.6667, 0.3333, 0.3859], ["Ga", 0.8333, 0.6667, 0.3859], ["Ga", 0.8333, 0.1667, 0.3859], ["N", 0.1667, 0.6667, 0.3719], ["N", 0.3333, 1.0, 0.3719], ["N", 0.1667, 0.1667, 0.3719], ["N", 0.3333, 0.5, 0.3719], ["N", 0.5, 0.8333, 0.3719], ["N", 0.5, 0.3333, 0.3719], ["N", 0.6667, 0.6667, 0.3719], ["N", 0.8333, 1.0, 0.3719], ["N", 0.6667, 0.1667, 0.3719], ["N", 0.8333, 0.5, 0.3719], ["N", 0.0, 0.8333, 0.3719], ["N", 1.0, 0.3333, 0.3719], ["H", 0.3333, 1.0, 0.3497], ["H", 0.1667, 0.1667, 0.3497], ["H", 0.3333, 0.5, 0.3497], ["H", 0.5, 0.8333, 0.3497], ["H", 0.6667, 0.6667, 0.3497], ["H", 0.6667, 0.1667, 0.3497], ["H", 0.8333, 0.5, 0.3497], ["H", 0.0, 0.8333, 0.3497], ["H", 1.0, 0.3333, 0.3497], ["Ga", 0.0003, 0.4953, 0.9994], ["Ga", 0.1634, 0.8315, 0.0011], ["Ga", 0.0034, 0.9982, 0.9993], ["Ga", 0.1621, 0.3313, 0.0002], ["Ga", 0.3309, 0.6685, 0.999], ["Ga", 0.3341, 0.1638, 0.0005], ["Ga", 0.4941, 0.4953, 0.0011], ["Ga", 0.6658, 0.8287, 0.0024], ["Ga", 0.5005, 0.9962, 0.9971], ["Ga", 0.6628, 0.3301, 1.0], ["Ga", 0.8351, 0.6663, 0.0004], ["Ga", 0.8313, 0.1644, 0.0012], ["N", 0.1641, 0.6638, 0.0141], ["N", 0.3337, 0.9967, 0.0134], ["N", 0.1678, 0.1678, 0.0137], ["N", 0.3295, 0.5, 0.0137], ["N", 0.4985, 0.8303, 0.0143], ["N", 0.4982, 0.3317, 0.0145], ["N", 0.6649, 0.6597, 0.0143], ["N", 0.835, 0.9977, 0.0134], ["N", 0.6637, 0.1642, 0.0139], ["N", 0.8334, 0.4971, 0.0126], ["N", 0.9983, 0.8318, 0.0151], ["N", 0.9982, 0.331, 0.0149], ["Ga", 0.1666, 0.6661, 0.0566], ["Ga", 0.3341, 0.9994, 0.0562], ["Ga", 0.1669, 0.1671, 0.0564], ["Ga", 0.3326, 0.5005, 0.0565], ["Ga", 0.499, 0.8332, 0.0566], ["Ga", 0.4998, 0.3331, 0.0569], ["Ga", 0.6666, 0.6654, 0.0569], ["Ga", 0.8343, 0.0001, 0.0565], ["Ga", 0.6655, 0.1658, 0.0564], ["Ga", 0.8336, 0.4995, 0.0561], ["Ga", 0.9999, 0.8334, 0.057], ["Ga", 0.0001, 0.3335, 0.057], ["N", 0.0, 0.5, 0.0707], ["N", 0.1667, 0.8333, 0.0707], ["N", 0.0, 0.0, 0.0707], ["N", 0.1667, 0.3333, 0.0707], ["N", 0.3333, 0.6667, 0.0707], ["N", 0.3333, 0.1667, 0.0707], ["N", 0.5, 0.5, 0.0707], ["N", 0.6667, 0.8333, 0.0707], ["N", 0.5, 0.0, 0.0707], ["N", 0.6667, 0.3333, 0.0707], ["N", 0.8333, 0.6667, 0.0707], ["N", 0.8333, 0.1667, 0.0707], ["Ga", 0.0, 0.5, 0.1135], ["Ga", 0.1667, 0.8333, 0.1135], ["Ga", 0.0, 0.0, 0.1135], ["Ga", 0.1667, 0.3333, 0.1135], ["Ga", 0.3333, 0.6667, 0.1135], ["Ga", 0.3333, 0.1667, 0.1135], ["Ga", 0.5, 0.5, 0.1135], ["Ga", 0.6667, 0.8333, 0.1135], ["Ga", 0.5, 0.0, 0.1135], ["Ga", 0.6667, 0.3333, 0.1135], ["Ga", 0.8333, 0.6667, 0.1135], ["Ga", 0.8333, 0.1667, 0.1135], ["N", 0.1667, 0.6667, 0.1274], ["N", 0.3333, 1.0, 0.1274], ["N", 0.1667, 0.1667, 0.1274], ["N", 0.3333, 0.5, 0.1274], ["N", 0.5, 0.8333, 0.1274], ["N", 0.5, 0.3333, 0.1274], ["N", 0.6667, 0.6667, 0.1274], ["N", 0.8333, 1.0, 0.1274], ["N", 0.6667, 0.1667, 0.1274], ["N", 0.8333, 0.5, 0.1274], ["N", 0.0, 0.8333, 0.1274], ["N", 1.0, 0.3333, 0.1274], ["Ga", 0.1667, 0.6667, 0.1702], ["Ga", 0.3333, 1.0, 0.1702], ["Ga", 0.1667, 0.1667, 0.1702], ["Ga", 0.3333, 0.5, 0.1702], ["Ga", 0.5, 0.8333, 0.1702], ["Ga", 0.5, 0.3333, 0.1702], ["Ga", 0.6667, 0.6667, 0.1702], ["Ga", 0.8333, 1.0, 0.1702], ["Ga", 0.6667, 0.1667, 0.1702], ["Ga", 0.8333, 0.5, 0.1702], ["Ga", 0.0, 0.8333, 0.1702], ["Ga", 1.0, 0.3333, 0.1702], ["N", 0.0, 0.5, 0.1842], ["N", 0.1667, 0.8333, 0.1842], ["N", 0.0, 0.0, 0.1842], ["N", 0.1667, 0.3333, 0.1842], ["N", 0.3333, 0.6667, 0.1842], ["N", 0.3333, 0.1667, 0.1842], ["N", 0.5, 0.5, 0.1842], ["N", 0.6667, 0.8333, 0.1842], ["N", 0.5, 0.0, 0.1842], ["N", 0.6667, 0.3333, 0.1842], ["N", 0.8333, 0.6667, 0.1842], ["N", 0.8333, 0.1667, 0.1842], ["Ga", 0.0, 0.5, 0.2269], ["Ga", 0.1667, 0.8333, 0.2269], ["Ga", 0.0, 0.0, 0.2269], ["Ga", 0.1667, 0.3333, 0.2269], ["Ga", 0.3333, 0.6667, 0.2269], ["Ga", 0.3333, 0.1667, 0.2269], ["Ga", 0.5, 0.5, 0.2269], ["Ga", 0.6667, 0.8333, 0.2269], ["Ga", 0.5, 0.0, 0.2269], ["Ga", 0.6667, 0.3333, 0.2269], ["Ga", 0.8333, 0.6667, 0.2269], ["Ga", 0.8333, 0.1667, 0.2269], ["N", 0.1667, 0.6667, 0.2409], ["N", 0.3333, 1.0, 0.2409], ["N", 0.1667, 0.1667, 0.2409], ["N", 0.3333, 0.5, 0.2409], ["N", 0.5, 0.8333, 0.2409], ["N", 0.5, 0.3333, 0.2409], ["N", 0.6667, 0.6667, 0.2409], ["N", 0.8333, 1.0, 0.2409], ["N", 0.6667, 0.1667, 0.2409], ["N", 0.8333, 0.5, 0.2409], ["N", 0.0, 0.8333, 0.2409], ["N", 1.0, 0.3333, 0.2409], ["H", 0.3333, 1.0, 0.2632], ["H", 0.1667, 0.1667, 0.2632], ["H", 0.3333, 0.5, 0.2632], ["H", 0.5, 0.8333, 0.2632], ["H", 0.6667, 0.6667, 0.2632], ["H", 0.6667, 0.1667, 0.2632], ["H", 0.8333, 0.5, 0.2632], ["H", 0.0, 0.8333, 0.2632], ["H", 1.0, 0.3333, 0.2632], ["N", 0.8884, 0.0361, 0.7665], ["O", 0.4756, 0.4955, 0.7579], ["O", 0.8093, 0.6962, 0.8302], ["O", 0.8474, 0.5197, 0.865], ["Al", 0.1865, 0.0999, 0.9377], ["Al", 0.3145, 0.496, 0.7684], ["Al", 0.5072, 0.8166, 0.944], ["O", 0.0345, 0.4649, 0.8105], ["Sn", 0.6908, 0.93, 0.7823], ["Al", 0.5054, 0.0364, 0.6905], ["Al", 0.3546, 0.7954, 0.7686], ["O", 0.5564, 0.392, 0.6969], ["Al", 0.8499, 0.0239, 0.6666], ["Al", 0.3877, 0.4107, 0.8257], ["Al", 0.1184, 0.573, 0.7301], ["N", 0.5223, 0.9806, 0.9569], ["O", 0.7294, 0.7674, 0.7887], ["Al", 0.7364, 0.5112, 0.8327], ["N", 0.2626, 0.6162, 0.754], ["O", 0.6021, 0.6652, 0.7026], ["Al", 0.8635, 0.1251, 0.8869], ["O", 0.5265, 0.4841, 0.6503], ["O", 0.7744, 0.9551, 0.7019], ["Al", 0.2213, 0.4708, 0.6798], ["Al", 0.0116, 0.2214, 0.7744], ["Al", 0.9911, 0.3188, 0.8343], ["Sn", 0.666, 0.1541, 0.9361], ["O", 0.0172, 0.7049, 0.7984], ["O", 0.3168, 0.5011, 0.9079], ["O", 0.6045, 0.8449, 0.8207], ["Sn", 0.1624, 0.9912, 0.6766], ["O", 0.3169, 0.5071, 0.8084], ["O", 0.016, 0.1683, 0.7143], ["Al", 0.1519, 0.6617, 0.9441], ["O", 0.0278, 0.4934, 0.9584], ["O", 0.5005, 0.2638, 0.7777], ["Sn", 0.159, 0.8363, 0.8265], ["O", 0.8743, 0.787, 0.9095], ["O", 0.9726, 0.5626, 0.7489], ["O", 0.5886, 0.5154, 0.9108], ["Al", 0.929, 0.2779, 0.7214], ["Al", 0.8605, 0.6168, 0.7339], ["O", 0.6163, 0.3224, 0.8435], ["O", 0.3066, 0.2293, 0.8195], ["Al", 0.6546, 0.7097, 0.8249], ["Al", 0.948, 0.5245, 0.7868], ["O", 0.101, 0.1173, 0.8638], ["Al", 0.9894, 0.9324, 0.8823], ["O", 0.514, 0.1431, 0.7215], ["O", 0.2929, 0.2501, 0.915], ["O", 0.5669, 0.5073, 0.8146], ["O", 0.2359, 0.1176, 0.7215], ["O", 0.8448, 0.1928, 0.9616], ["Al", 0.3141, 0.4949, 0.9462], ["O", 0.393, 0.4215, 0.8638], ["O", 0.5301, 0.8622, 0.7578], ["O", 0.189, 0.3104, 0.7606], ["O", 0.8396, 0.5721, 0.6968], ["O", 0.6977, 0.3615, 0.6517], ["Al", 0.6903, 0.5108, 0.6694], ["Al", 0.6083, 0.8135, 0.6893], ["Al", 0.9026, 0.7861, 0.7946], ["O", 0.85, 0.1788, 0.6524], ["Sn", 0.7044, 0.6974, 0.9334], ["O", 0.9978, 0.8799, 0.7013], ["O", 0.3144, 0.1718, 0.6556], ["O", 0.4729, 0.8574, 0.6917], ["O", 0.3396, 0.163, 0.96], ["O", 0.1171, 0.9673, 0.912], ["O", 0.3127, 0.9534, 0.6975], ["O", 0.8372, 0.6529, 0.6499], ["O", 0.6916, 0.4699, 0.7431], ["O", 0.8355, 0.9561, 0.8758], ["Al", 0.1236, 0.1188, 0.8249], ["O", 0.0205, 0.2362, 0.9088], ["N", 0.8412, 0.2241, 0.8573], ["Al", 0.6505, 0.3199, 0.7188], ["O", 0.3209, 0.7618, 0.8099], ["O", 0.2214, 0.3596, 0.6517], ["N", 0.3262, 0.6677, 0.9557], ["O", 0.9384, 0.312, 0.7589], ["O", 0.0013, 0.0233, 0.6527], ["Al", 0.3788, 0.3479, 0.6696], ["Sn", 0.9158, 0.9491, 0.7303], ["Al", 0.1989, 0.2565, 0.7243], ["O", 0.1471, 0.6695, 0.8515], ["Al", 0.8255, 0.323, 0.6668], ["O", 0.3483, 0.9918, 0.8354], ["O", 0.5604, 0.7458, 0.9124], ["O", 0.0427, 0.8249, 0.8629], ["Al", 0.4781, 0.9028, 0.8312], ["N", 0.7782, 0.2736, 0.7041], ["O", 0.974, 0.4894, 0.6535], ["Al", 0.0182, 0.6622, 0.8762], ["O", 0.4584, 0.4739, 0.9602], ["O", 0.1261, 0.6783, 0.7002], ["O", 0.2904, 0.6388, 0.6589], ["Sn", 0.4907, 0.3239, 0.933], ["O", 0.0623, 0.6812, 0.9136], ["O", 0.0405, 0.9927, 0.9606], ["Al", 0.5044, 0.5043, 0.7191], ["O", 0.034, 0.2095, 0.8127], ["Al", 0.6374, 0.8678, 0.8802], ["Al", 0.3368, 0.0395, 0.7338], ["Sn", 0.7422, 0.3132, 0.8764], ["O", 0.0835, 0.4286, 0.7057], ["O", 0.8459, 0.6886, 0.9599], ["O", 0.1549, 0.3486, 0.959], ["Sn", 0.4829, 0.1685, 0.8142], ["O", 0.7722, 0.4751, 0.7965], ["O", 0.705, 0.0349, 0.9071], ["O", 0.0592, 0.9499, 0.8098], ["O", 0.6348, 0.313, 0.9598], ["O", 0.9002, 0.7728, 0.7526], ["Al", 0.2098, 0.578, 0.8272], ["O", 0.3044, 0.922, 0.7615], ["O", 0.148, 0.421, 0.8547], ["Sn", 0.2016, 0.3145, 0.8841], ["O", 0.6902, 0.8712, 0.6528], ["N", 0.1494, 0.8173, 0.6542], ["O", 0.5958, 0.6933, 0.8624], ["Al", 0.28, 0.7841, 0.6796], ["O", 0.5766, 0.0552, 0.8085], ["O", 0.5717, 0.231, 0.9055], ["O", 0.8396, 0.3221, 0.9166], ["O", 0.4981, 0.8839, 0.8678], ["O", 0.1362, 0.7978, 0.9614], ["O", 0.5201, 0.0601, 0.6534], ["Al", 0.9876, 0.6513, 0.6716], ["Al", 0.0139, 0.8129, 0.9357], ["Al", 0.9818, 0.3239, 0.9399], ["O", 0.6436, 0.7958, 0.9625], ["Al", 0.483, 0.5697, 0.8879], ["Al", 0.6001, 0.4476, 0.7772], ["N", 0.325, 0.4087, 0.7025]]}, "definitions": "The barrier for holes is the channel's valence edge less the insulator's, and that for electrons is the insulator's conduction edge less the channel's. By our own rule, the glass's valence edge passes over one filled level for every 20 anions, which in oxides usually puts it 0.2 to 0.7 eV under the highest, and with nitrogen can put it further. Its conduction edge passes over up to as many empty levels that are spread over fewer than ten atoms.", "run_times": ["r²SCAN and HSE06 on the channel's crystal (4 atoms): 11 s on 16 vCPUs (Intel Xeon).", "melt, quench and vibrations of the glass with PET-MAD, 6 runs (126 atoms): 1,376 to 3,179 s each on 4 vCPUs (AMD EPYC, Intel Xeon).", "r²SCAN relaxation of the glass in the DFT code, 6 runs (126 atoms): 186 to 390 s each on 16 vCPUs (Intel Xeon).", "levels of the glass in the DFT code, once with HSE06 and twice with dielectric-dependent PBE0, 6 runs (126 atoms): 310 to 476 s each on 16 vCPUs (Intel Xeon).", "melt and quench of the insulator on the channel with PET-MAD, 10 runs (303 atoms): 723 to 2,277 s each on 16 vCPUs (AMD EPYC, Intel Xeon).", "r²SCAN relaxation of the stack in the DFT code, 10 runs (393 atoms): 369 to 1,063 s each on 16 vCPUs (Intel Xeon)."]}